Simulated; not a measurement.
{"formula": "BiHgI", "space_group": "C2/m", "property": "refractive index and optical absorption", "method": {"name": "r²SCAN+rVV10 by independent particles, moved to HSE06's gap, without excitons, local fields, phonons or spin–orbit coupling", "program": "dft", "known_error": "In our test on PbTe, whose gap spin–orbit coupling nearly closes, this method falsely made it a solar cell of 28% efficiency."}, "notes": ["The onsets share the error of HSE06's gap. In our tests on 56 compounds of Tl, Pb or Bi, HSE06 without spin–orbit coupling missed the measured gap by 0.5 eV on average, and was usually too wide.", "Coordinates of k are in the reciprocal axes of the conventional cell.", "The remaining notes are on the crystal's structure and ground state.", "Without spin–orbit coupling, the gap in r²SCAN+rVV10 of a compound of Pb, Bi or Po can be far wider than the real one, as it is in PbTe and Bi₂Te₃.", "With spin–orbit coupling a gap in r²SCAN+rVV10 is usually too narrow, so it needn't be nearer the real one than the gap without."], "caution": "Some of these results are doubtful; see the notes after them.", "structure": {"cell": {"a": 14.064, "b": 4.317, "c": 8.028, "beta": 118.18}, "sites": [["Bi", "4i", 0.1659, 0, 0.46], ["Hg", "4i", 0.133, 0, 0.0895], ["I", "4i", 0.4001, 0, 0.1897]], "relaxed_in": "r²SCAN+rVV10", "starting_structure": "a calculated one from the Alexandria database"}, "values": {"refractive_index_at_long_wavelengths": 3.3, "electronic_permittivity": 10.9, "refractive_index_at_589_nm": 3.95, "refractive_index_at_589_nm_by_polarisation": {"at 17° from a": 3.27, "along b": 4.0, "at 11° from c": 4.49}, "birefringence_at_long_wavelengths": 0.67, "birefringence_at_589_nm": 1.224, "abbe_number": null, "onset_of_direct_absorption_at_1_per_μm_eV": 1.08, "onset_above_band_gap_eV": 0.27, "onset_of_direct_absorption_at_10_per_μm_eV": 1.85, "direct_absorption_at_589_nm_per_μm": 14, "efficiency_of_an_ideal_solar_cell_0.5_μm_thick_by_direct_absorption_percent": 22.7}, "ground_state": {"method": "r²SCAN+rVV10", "program": "dft", "energy_above_hull_meV_per_atom": 22, "magnetic_order": "none"}, "notes_on_the_results": {"notes": ["Spin–orbit coupling takes much of HSE06's gap, so this spectrum, which lacks it, may be far from the real one.", "Every transition is moved up by 0.26 eV, which makes the least direct gap 0.92 eV, as in HSE06. The band gap in HSE06 is 0.82 eV, and without phonons nothing is absorbed between the two.", "The transition across r²SCAN+rVV10's least direct gap, at the zone-boundary point k = (1, 0, 0), is allowed: its Kane energy 2|p|²/m is 2.17 eV, as a mean over polarisations.", "Some polarisation reaches 1 per μm at 0.94 eV, and at 1.34 eV all of them do, a spread of 0.40 eV. The first polarisation lies along b and the last at 8° from a, 90° apart.", "Up to 8 eV, the mean ε₂, smoothed by 0.1 eV, has peaks of 15 at 3.1 eV and 17 at 3.8 eV.", "Light of 589 nm lies above the direct gap, so the index there is the real part of a complex one, which we haven't tested and which can change fast with the wavelength. The mean index doesn't rise from 656 nm to 486, where it is 3.83 and 3.73, so it has no Abbe number.", "Sunlight (AM1.5G) offers 53.5 mA/cm² above the band gap of 0.82 eV, of which a film 500 nm thick on a mirror, with no reflection at its front, absorbs 46.7 by direct transitions. With only the radiative loss of a perfect absorber with that gap, a film's efficiency would be 22.7%.", "Local fields would lower the index and the absorption most for light polarised perpendicular to its chains. If p, d or f levels of Bi, Hg and I form a band edge, spin–orbit coupling mixes them, which can shrink the spread between polarisations.", "Spin–orbit coupling, which is left out, narrows the least direct gap by 0.82 eV, and may move the onsets by as much. A solar cell's efficiency could be far from this one.", "Spin–orbit coupling may invert these bands, which would make this spectrum's edge false.", "The remaining notes are on the crystal's structure and ground state.", "Spin–orbit coupling takes the ground state's density of states at the Fermi level from 0.00 to 0.02 per eV per atom."]}, "run_times": {"this_property": ["HSE06 single point with band energies (6 atoms, 80 k-points, bands at 4 k-points): 28 s on 16 vCPUs (Intel Xeon).", "r²SCAN+rVV10 single point with independent-particle optics (6 atoms, 200 k-points, 100-point k-mesh for the optics, 89 bands, k·p interpolation between the k-points): 41 s on 4 vCPUs (Intel Xeon).", "r²SCAN+rVV10 single point with independent-particle optics (6 atoms, 200 k-points, 1 k-point for the optics, 11 empty bands): 26 s on 4 vCPUs (Intel Xeon).", "Together these used 12 vCPU-minutes."]}}